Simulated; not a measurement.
{"formula": "Fe(SO4)2", "space_group": "P1", "property": "refractive index and optical absorption", "method": {"name": "r²SCAN+U by independent particles, moved to HSE06's gap, without excitons, local fields, phonons or spin–orbit coupling", "program": "dft", "known_error": "We have no test on magnets, and in our tests on 54 other crystals with direct gaps over 1.2 eV, it missed the refractive index measured below the gap by 3% on average."}, "notes": ["HSE06 can hold up moments and open a false gap in a compound that is really a metal, as many with one d electron or a mixed valence are.", "The onsets share the error of HSE06's gap. In our tests on 44 magnetic insulators of 3d metals, HSE06 missed the measured gap, mostly an edge of absorption, by 0.7 eV on average, and was usually too wide.", "Coordinates of k are in the reciprocal axes of the conventional cell.", "The remaining notes are on the crystal's structure and ground state.", "In our tests on oxides, the gap in r²SCAN with a U missed measured ones by 0.5 eV on average, and was about as often too wide as too narrow.", "r²SCAN+U can choose the wrong magnetic order, or give one to a crystal that really has none."], "caution": "Some of these results are doubtful; see the notes after them.", "values": {"refractive_index_at_long_wavelengths": 3.3, "electronic_permittivity": 10.9, "refractive_index_at_589_nm": 1.77, "refractive_index_at_589_nm_by_polarisation": {"at 13° from a": 1.6, "at 42° from b": 1.73, "at 42° from c": 1.96}, "birefringence_at_long_wavelengths": 0.637, "birefringence_at_589_nm": 0.356, "abbe_number": null, "onset_of_direct_absorption_at_1_per_μm_eV": 0.47, "onset_above_band_gap_eV": 0.01, "onset_of_direct_absorption_at_10_per_μm_eV": 0.53, "direct_absorption_at_589_nm_per_μm": 1.7, "efficiency_of_an_ideal_solar_cell_0.5_μm_thick_by_direct_absorption_percent": 11.8}, "structure": {"cell": {"a": 8.152, "b": 8.182, "c": 8.839, "alpha": 90.31, "beta": 117, "gamma": 119.34}, "sites": [["Fe", "1a", 0, 0, 0], ["Fe", "1a", 0.0045, 0.4941, 0.5173], ["Fe", "1a", 0.4075, 0.1999, 0.611], ["S", "1a", 0.198, 0.8017, 0.312], ["S", "1a", 0.2196, 0.8918, 0.8165], ["S", "1a", 0.4971, 0.6071, 0.8064], ["S", "1a", 0.5027, 0.3881, 0.3182], ["S", "1a", 0.9208, 0.3131, 0.8201], ["S", "1a", 0.9243, 0.1046, 0.3252], ["O", "1a", 0.0115, 0.3167, 0.3678], ["O", "1a", 0.0346, 0.6736, 0.3575], ["O", "1a", 0.0439, 0.7043, 0.6721], ["O", "1a", 0.084, 0.8296, 0.1412], ["O", "1a", 0.0867, 0.0705, 0.4692], ["O", "1a", 0.0948, 0.463, 0.9859], ["O", "1a", 0.1092, 0.9785, 0.8422], ["O", "1a", 0.307, 0.2338, 0.1517], ["O", "1a", 0.3288, 0.7257, 0.3124], ["O", "1a", 0.3426, 0.6378, 0.6573], ["O", "1a", 0.3487, 0.8629, 0.9797], ["O", "1a", 0.3726, 0.028, 0.7619], ["O", "1a", 0.377, 0.9944, 0.4526], ["O", "1a", 0.4302, 0.4006, 0.7675], ["O", "1a", 0.443, 0.3707, 0.4589], ["O", "1a", 0.4843, 0.6465, 0.9626], ["O", "1a", 0.5745, 0.5829, 0.3034], ["O", "1a", 0.6776, 0.3479, 0.3726], ["O", "1a", 0.7192, 0.7362, 0.8361], ["O", "1a", 0.7209, 0.9858, 0.3212], ["O", "1a", 0.7239, 0.3262, 0.7523], ["O", "1a", 0.8531, 0.1119, 0.8348], ["O", "1a", 0.9065, 0.0501, 0.1564], ["O", "1a", 0.9816, 0.3335, 0.682]], "relaxed_in": "r²SCAN+U (U = 2.5 eV on Fe)", "starting_structure": "a calculated one from the Alexandria database"}, "ground_state": {"method": "r²SCAN+U", "program": "dft", "energy_above_hull_meV_per_atom": 102, "magnetic_order": "ferrimagnetic"}, "notes_on_the_results": {"notes": ["Every transition is moved up by 0.30 eV, which makes the least direct gap 0.47 eV, as in HSE06. That is also its band gap, to within 0.02 eV.", "The transition across r²SCAN+U's least direct gap, at the zone-boundary point k = (−0.5, 0.5, 0.5), is weak: its Kane energy 2|p|²/m is 0.03 eV, as a mean over polarisations. No transition at that point up to 3.0 eV higher has a mean Kane energy of 1 eV. But absorption is strong just above that gap, so the transition across the least direct gap doesn't describe the edge.", "The polarisations' onsets lie close together: their spread, from where one reaches 1 per μm to where all do, is 0.01 eV.", "Up to 7 eV, the mean ε₂, smoothed by 0.1 eV, has peaks of 15 at 0.6 eV, 2.7 at 3.1 eV and 1.1 at 5.5 eV.", "Light of 589 nm lies above the direct gap, so the index there is the real part of a complex one, which we haven't tested and which can change fast with the wavelength. The mean index rises by 0.5001 from 656 to 486 nm, for an Abbe number of 1.5, which doesn't count, since the crystal absorbs at or near those wavelengths.", "Sunlight (AM1.5G) offers 66.8 mA/cm² above the band gap of 0.46 eV, of which a film 500 nm thick on a mirror, with no reflection at its front, absorbs 62.0. With only the radiative loss of a perfect absorber with that gap, a film's efficiency would be 11.8%. That is as uncertain as the absorption near the edge.", "The shift exceeds the gap that it corrects, so the strength of the absorption near the edge is uncertain. Where that absorption is strong, the index is uncertain too, even at long wavelengths. In a magnet one shift for all transitions is crude, and those within an ion's own shell, which colour many such crystals, are missing.", "The remaining notes are on the crystal's structure and ground state.", "The crystal's relaxation began in space group R3 with 33 atoms in the primitive cell, and didn't keep that symmetry."]}, "run_times": {"this_property": ["HSE06 single point with band energies, 3 runs (33 atoms, 3×3×3 k-mesh, spin-polarised): from 91 s (bands at 7 k-points) to 2.0 min (bands at 9 k-points) on 32 vCPUs (AMD EPYC), summing to 5.3 min.", "PBEsol+U single point, 2 runs (33 atoms, 8 k-points, spin-polarised): 14 to 24 s each on 4 vCPUs (AMD EPYC).", "PBEsol+U search for the lowest filling of the orbitals (33 atoms, 8 k-points, spin-polarised, light settings): 77 s on 4 vCPUs (AMD EPYC).", "r²SCAN+U single point with independent-particle optics (33 atoms, 108 k-points, 226 bands, k·p interpolation between the k-points, spin-polarised): 5.8 min on 16 vCPUs (Intel Xeon).", "r²SCAN+U single point with independent-particle optics (33 atoms, 108 k-points, 1 k-point for the optics, 53 empty bands, spin-polarised): 3.8 min on 16 vCPUs (AMD EPYC).", "Together these used 5.5 vCPU-hours."]}}